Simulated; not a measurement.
{"formula": "BiB3O6", "space_group": "Pca2_1", "property": "point defect", "of": {"defect": "F on O's site", "site": ["O", "4a", 0.2116, 0.3093, 0.5374]}, "method": {"name": "r²SCAN supercell at one k-point, searched from several starting structures in PBEsol, corrected for its size, and set against HSE06's band edges", "program": "VASP 6.6.1, with our DFT code for the band edges and the permittivity, and pydefect 0.10.1 for the correction"}, "notes": ["Only the nearest neighbours are listed, so longer bonds may be left out. In such a compound of Bi, HSE06's gap may be too wide as well as too narrow, and the levels' depths err with it. The edges' error also passes into the formation energies of charged states, and of those with a shallow or localised carrier.", "The remaining notes are on the crystal's structure and ground state.", "With spin–orbit coupling a gap in r²SCAN is usually too narrow, so it needn't be nearer the real one than the gap without."], "caution": "Some of these results are doubtful; see the notes after them.", "structure": {"cell": {"a": 18.464, "b": 4.461, "c": 4.288}, "sites": [["Bi", "4a", 0.1622, 0.1548, 0], ["B", "4a", 0.0016, 0.8245, 0.0808], ["B", "4a", 0.0723, 0.6717, 0.5529], ["B", "4a", 0.2128, 0.634, 0.5298], ["O", "4a", 0.0181, 0.8722, 0.7263], ["O", "4a", 0.0602, 0.3617, 0.628], ["O", "4a", 0.0679, 0.7365, 0.2231], ["O", "4a", 0.1458, 0.7572, 0.6621], ["O", "4a", 0.2116, 0.3093, 0.5374], ["O", "4a", 0.2244, 0.7466, 0.2114]], "relaxed_in": "r²SCAN", "starting_structure": "a calculated one from the Materials Project"}, "values": {"host_band_gap_eV": 5.37, "stable_charges": [1, 0], "further_charges_may_be_stable": true, "transition_levels": [{"charges": "+1/0", "above_valence_band_eV": 4.19, "below_conduction_band_eV": 1.18, "kind": "electron localised at the defect"}], "formation_energy_with_fermi_level_at_valence_band_top_eV": {"+1": -2.53, "0": 1.66}, "formation_energy_with_fermi_level_in_mid_gap_eV": 0.15, "growth_for_these_energies": {"favours_the_defect": "most", "chemical_potentials_from_elements_at_0_K_eV": {"F": -3.58, "O": -2.66}, "in_equilibrium_with": ["elemental Bi", "solid B₂O₃ from the Materials Project", "solid BiB₂O₄F from the Materials Project"]}, "unpaired_electrons": {"+1": 0, "0": 1}, "capture_of_a_carrier": {"charge_before": 0, "captures": "hole", "zero_phonon_line_eV": 4.19, "relaxation_energy_eV": 1.08, "mean_phonon_energy_meV": 73, "huang_rhys_factor": null, "classical_barrier_to_nonradiative_capture_eV": 2.23, "emission_peak_if_radiative_eV": 3.11, "emission_width_at_300_K_eV": 0.7}}, "ground_state": {"method": "r²SCAN", "program": "our DFT code", "energy_above_hull_meV_per_atom": 0, "magnetic_order": "none"}, "notes_on_the_results": {"notes": ["Charges from +1 to −1 were calculated, in a supercell of 160 atoms whose images lie 8.9 Å apart. There, at one mean-value k-point, away from Γ, VASP relaxed eleven defect structures with PBEsol, and then, with r²SCAN, the best at each charge that the defect held. A relaxation stops, often at its first step in the second functional, once it is predicted to gain under 4 meV more in the first or 8 meV in the second, and that gain is counted. One that runs out of steps may have up to 50 meV left. The size correction (after Kumagai and Oba) uses a static permittivity of 16 to 27 by axis. Of three sites it is on the one that is lowest at a charge of +1, by 0.61 and 1.18 eV in PBEsol. Its other charges were started only there, and on another site its levels may differ. Of the six sites that O has, only three were calculated.", "Aligned by the mean electrostatic potential, HSE06's valence-band top lies 0.68 eV below r²SCAN's, and its conduction-band bottom 0.25 eV above r²SCAN's, whose gap is 4.45 eV with the supercell's settings. These values leave out spin–orbit coupling, which narrows the ground state's gap by 1.05 eV. Unless it is said below, a deep level stays put while those edges move, so its depth changes by that edge's shift.", "At the level (+1/0) the electron is localised on a single Bi (one with 1 F and 5 O neighbours). Its energy is taken from the orbital that it fills, in the distorted cell with that orbital empty, since r²SCAN would spread it out, and moves with the conduction-band bottom from r²SCAN to HSE06. It isn't known whether the defect can turn negative, since no starting structure put a second electron into the first one's distortion.", "At a charge of +1, it has 1 B at 1.51 Å, where O had 1 B at 1.45 Å. At a charge of 0 the defect has the localised electron. 72% of its orbital is on one Bi, with 6% on one O nearby. The Bi's 5 bonds to O, of 2.25 to 2.49 Å, lengthen by between 0.04 and 0.35 Å, and its bond to F, of 2.54 Å, lengthens by 0.16 Å. The Bi moves 0.19 Å relative to those neighbours.", "At a charge of 0 the defect can capture a hole from the valence-band top, which frees 4.19 eV. The atoms then move, by 4.1 amu^½ Å in mass-weighted distance, and give 1.08 eV to phonons, so the emission peaks at 3.11 eV. Of that relaxation, 0.23 eV is the correction for the cell's size, mostly for the ions' polarisation beyond it. The motion and its forces are only those within the cell. By the forces that set off that motion, the phonons' mean energy is 73 meV, and so the Huang–Rhys factor is 15. That makes the band 0.66 eV wide at half its height in the cold, and 0.70 eV at 300 K. The two states' parabolas cross 2.2 eV up, which is the classical barrier to capture without light. Any error in HSE06's gap passes into these energies. Stiff modes rule the phonons' mean energy, and far softer ones the atoms' motion, so that Huang–Rhys factor can't be trusted. The hole is taken from its band's edge, though by this method it first traps itself in this crystal, by 0.62 eV, which would lower the zero-phonon line by as much. In our tests in GaN, this method's emission peaks were 0.15 to 0.9 eV too low.", "At a charge of −1 the extra electrons spread widely from each of the search's usual starting structures that settled in PBEsol, whose conduction band lies too low. So three distorted starting structures were relaxed again at a k-point where that band lies 0.23 eV higher. None gave a settled structure with those electrons localised in the gap. A DX centre isn't ruled out.", "By this method an electron also traps itself in the perfect crystal, by 0.61 eV, so no more than the rest of its depth binds it to the defect.", "F₂ and O₂ are taken as no richer than at 1000 K and 1 bar, and all else is at 0 K. With the Fermi level less than 2.53 eV above the valence-band top its energy is below zero, so it would form until it had pushed the Fermi level back.", "The remaining notes are on the crystal's structure and ground state.", "Without spin–orbit coupling, a wide gap in r²SCAN of an oxide of Bi is typically within about 10% of the measured edge of absorption."], "on_the_method": {"known_error": "Twenty donors' levels were 0.15 eV from measured ones on average, but the seven deeper than 0.1 eV were 0.4 off and the worst 1.4; formation energies were 0.5 eV off for Schottky and Frenkel pairs, nearly all in halides, and a like calculation of neutral oxygen vacancies was 0.8 eV off."}}, "run_times": {"this_property": ["Our DFT code, r²SCAN single point (40 atoms, 30 k-points): 19 s on 4 vCPUs (AMD EPYC).", "Our DFT code, HSE06 single point with band energies (40 atoms, 18 k-points, bands at 5 k-points): 3.0 min on 16 vCPUs (AMD EPYC).", "Our DFT code, r²SCAN single point with band energies (40 atoms, 50 k-points, bands at 4 k-points): 15 s on 16 vCPUs (AMD EPYC).", "Our DFT code, r²SCAN DFPT Γ-point phonons, permittivity and Born charges with their ground state (40 atoms, 30 k-points, further k-points of its own for the field's response): 2.3 min on 16 vCPUs (AMD EPYC).", "pydefect, finite-size charge corrections, 17 runs: 2 to 12 s each on 4 vCPUs (AMD EPYC), summing to 70 s.", "Its runs, timed or not, include those on the perfect crystal, and any on an element, but not those behind its hull of competing phases."]}}